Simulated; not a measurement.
{"formula": "Ag2VO2(PO4)", "space_group": "C2/m", "property": "refractive index and optical absorption", "method": {"name": "r²SCAN by independent particles, moved to HSE06's gap, without excitons, local fields, phonons or spin–orbit coupling", "program": "dft", "known_error": "In our tests on 54 crystals with direct gaps over 1.2 eV, it missed the refractive index measured below the gap by 3% on average, while Abbe numbers were about a quarter too high, and absorption near the edge was often only half the measured."}, "notes": ["The onsets share the error of HSE06's gap. In our tests on 25 oxides of early transition metals to which it gave 2 to 4 eV, HSE06 missed the measured gap, mostly an edge of absorption, by 0.4 eV on average, and was usually too wide.", "Coordinates of k are in the reciprocal axes of the conventional cell.", "The remaining notes are on the crystal's structure and ground state.", "r²SCAN puts Cu's and Ag's filled d levels too high, so such a compound's gap is typically 0.8 to 1.5 eV too narrow, and can close."], "values": {"refractive_index_at_long_wavelengths": 2.11, "electronic_permittivity": 4.46, "refractive_index_at_589_nm": 2.2, "refractive_index_at_589_nm_by_polarisation": {"along b": 2.11, "along c": 2.15, "along a": 2.34}, "birefringence_at_long_wavelengths": 0.196, "birefringence_at_589_nm": 0.236, "abbe_number": 15, "onset_of_direct_absorption_at_1_per_μm_eV": 3.45, "onset_above_band_gap_eV": 0.19, "onset_of_direct_absorption_at_10_per_μm_eV": 3.74, "direct_absorption_at_589_nm_per_μm": 0, "efficiency_of_an_ideal_solar_cell_0.5_μm_thick_by_direct_absorption_percent": 1.6}, "structure": {"cell": {"a": 12.332, "b": 6.25, "c": 6.332, "beta": 90.44}, "sites": [["Ag", "8j", 0.1184, 0.2442, 0.1168], ["V", "4i", 0.3838, 0, 0.4111], ["P", "4i", 0.1523, 0, 0.6488], ["O", "4i", 0.0944, 0, 0.8613], ["O", "4i", 0.2768, 0, 0.678], ["O", "4i", 0.298, 0, 0.2151], ["O", "4i", 0.4934, 0, 0.7063], ["O", "8j", 0.1186, 0.1983, 0.5189]], "relaxed_in": "r²SCAN", "starting_structure": "a measured one from the Crystallography Open Database"}, "ground_state": {"method": "r²SCAN", "program": "dft", "energy_above_hull_meV_per_atom": 0, "magnetic_order": "none"}, "notes_on_the_results": {"notes": ["Every transition is moved up by 1.27 eV, which makes the least direct gap 3.34 eV, as in HSE06. The band gap in HSE06 is 3.27 eV, and without phonons nothing is absorbed between the two.", "The transition across r²SCAN's least direct gap, at a point near k = (0, 0.4, 0), is weak: its Kane energy 2|p|²/m is 0.01 eV, as a mean over polarisations. No transition at that point up to 3.0 eV higher has a mean Kane energy of 1 eV.", "Some polarisation reaches 1 per μm at 3.44 eV, and at 3.55 eV all of them do, a spread of 0.11 eV.", "Up to 10 eV, the mean ε₂, smoothed, has peaks of 4.6 at 4.2 eV, 4.1 at 7.9 eV and 3.8 at 9.5 eV."]}, "run_times": {"this_property": ["HSE06 single point with band energies (20 atoms, 36 k-points, bands at 4 k-points): 53 s on 16 vCPUs (AMD EPYC).", "r²SCAN single point with independent-particle optics, 2 runs (20 atoms, 90 k-points): 36 s (1 k-point for the optics, 38 empty bands) and 17 min (66 empty bands) on 4 vCPUs (Intel Xeon).", "Together these used 83 vCPU-minutes."]}}